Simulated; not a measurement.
{"formula": "Tc3Ru", "space_group": "P6_3/mmc", "property": "plasma frequency and Fermi velocity", "method": {"name": "r²SCAN", "program": "The DFT code and BoltzTraP2 26.3.1", "known_error": "In our tests on 28 metals, its plasma frequencies missed the measured ones by 13% in the median and were mostly too high, most of all in the magnets Fe and FeSn, at 1.7 and 2.6 times the measured."}, "notes": ["BoltzTraP2 interpolated the bands from 2376 irreducible k-points. The sums over the Fermi surface are at 300 K, without spin–orbit coupling. The plasma frequency is Drude's, unscreened. All electrons are taken to have one mean free path λ, which isn't calculated. Correlations that make electrons heavier are left out."], "structure": {"cell": {"a": 5.467, "c": 4.33}, "sites": [["Tc", "6h", 0.8353, 0.6706, 0.25], ["Ru", "2c", "1/3", "2/3", 0.25]], "relaxed_in": "r²SCAN", "starting_structure": "a calculated one from the Materials Project"}, "values": {"plasma_frequency_eV": 7.34, "rms_fermi_velocity_1e5_m_per_s": 5.86, "resistivity_times_mean_free_path_1e-16_ohm_m2": 5.68, "lowest_plasma_frequency_eV": 6.56, "highest_plasma_frequency_eV": 8.7, "resistivity_times_mean_free_path_along_best_axis_1e-16_ohm_m2": 4.1, "resistivity_times_mean_free_path_along_worst_axis_1e-16_ohm_m2": 7.03}, "ground_state": {"method": "r²SCAN", "program": "dft", "energy_above_hull_meV_per_atom": 0, "magnetic_order": "none"}, "notes_on_the_results": {"notes": ["The plasma frequency is 6.56 eV in the ab plane and 8.70 along c, with a root mean square of 7.34. On their own k-mesh, these sums have 0.84 states per eV and atom at the Fermi level.", "The resistivity times λ is 7.03 × 10⁻¹⁶ Ω m² in the ab plane and 4.10 along c, with a harmonic mean of 5.68."]}, "run_times": {"this_property": ["r²SCAN single point with band energies, 2 runs (8 atoms, 441 k-points): 7 s (bands at 72 k-points) and 9 s (bands at 152 k-points) on 4 vCPUs (AMD EPYC).", "r²SCAN single point with band energies, 8 runs (8 atoms, 441 k-points): from 7 s (bands at 363 k-points) to 41 s (bands at 320 k-points) on 16 vCPUs, summing to 2.1 min.", "BoltzTraP2, band interpolation and Boltzmann transport, 5 runs (8 atoms): from 10 s (10 bands, 72 irreducible k-points) to 56 s (12 bands, 2,376 irreducible k-points) on 4 vCPUs (Intel Xeon), summing to 1.9 min.", "Together these used 42 vCPU-minutes."]}}